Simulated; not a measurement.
{"material": "P6₃/m Si₃N₄(10-10) on P6₃/mmc Co(10-11)", "what": "A dielectric film's permittivity, and the inverse capacitance of its ideal interface, calculated in r²SCAN+rVV10", "check_against_measurements": "The interface capacitance from this method failed its check against measurements, so it is only an ideal, abrupt interface's and shouldn't be taken for a real device's. On six measured capacitors it did worse than guessing, being about 60 m²/F too low for two of amorphous Al₂O₃, for which sapphire stood in, and from 7 too low to 9 too high for the others. The permittivities were far better than guessing, but also missed the bars that were set beforehand: the static one through a few crystals with soft modes, and the electronic one narrowly.", "cell": {"method": "Both lattices are from r²SCAN+rVV10 in VASP, and the electrode is strained to fit the film. This is the pair's smallest fit, whose faces needn't be those that would grow. The learned potential PET-MAD, with D3's dispersion, relaxed 32 placings and chose the endings and how the two lie. The potential has no spin, so it held the electrode rigid, with stand-ins for any Fe or Co. r²SCAN+rVV10 in our DFT code then relaxed the stack to 0.01 eV/Å, within any symmetry that it nearly had, and with the electrode's last 3 Å held where that potential left it. In DFT the electrode started as a ferromagnet. It wasn't searched for unstable modes, and nothing tests whether the two would react.", "film": {"bulk_lattice_lengths_A": [7.597, 7.597, 2.903], "atoms": 112, "thickness_between_outer_atoms_A": 24.5, "plane_at_the_interface_before_relaxing": "3 N and 2 Si"}, "electrode": {"bulk_lattice_lengths_A": [2.466, 2.466, 4.003], "atoms": 48, "thickness_between_outer_atoms_A": 10.4, "plane_at_the_interface_before_relaxing": "8 Co", "strain_in_the_plane": "+1.8% and −3.2%"}, "shortest_distance_across": "2.16 Å, from the electrode's Co to the film's N"}, "with_frozen_ions": {"method": "r²SCAN+rVV10, with electrons and then holes drawn in by a charged sheet over the film. The ions are frozen.", "program": "our DFT code", "no_value": "The gate changed the filling of the film's own levels by more than our limit, which is 2% of the added carriers, with both electrons and holes. That says nothing of a real stack's leakage, since this functional's gaps are too narrow and the levels may belong to the film's cut faces."}, "bulk_crystal": {"method": "The dielectric response of the film's bulk crystal in r²SCAN+rVV10, along the film's normal, at 0 K and in a fixed cell", "program": "our DFT code", "known_error": "Against measurements, the electronic value was 5% too high on average (41 crystals). The static one was a median of 5% off (43), but up to 60% too high where a mode is soft, and over three times too high in rutile.", "pressure_at_this_lattice_GPa": 0.1, "static_permittivity": 7.77, "electronic_permittivity": 4.01}, "structure": {"about": "As relaxed above. The first 112 atoms are the film's.", "cell_in_the_plane_A": [[5.805, 0.0], [0.0, 7.597]], "symbols": "Si N N N Si Si N N Si Si N N N Si Si N N N Si Si N N Si Si N N N Si Si N N N Si Si N N Si Si N N N Si Si N N N Si Si N N Si Si N N N Si Si N N N Si Si N N Si Si N N N Si Si N N N Si Si N N Si Si N N N Si Si N N N Si Si N N Si Si N N N Si Si N N N Si Si N N Si Si N N N Si Co Co Co Co Co Co Co Co Co Co Co Co Co Co Co Co Co Co Co Co Co Co Co Co Co Co Co Co Co Co Co Co Co Co Co Co Co Co Co Co Co Co Co Co Co Co Co Co", "positions_A": "0.46 1.93 41.99; 1.95 5.88 42.02; 1.89 1.11 42.08; 0.46 3.52 41.61; 1.93 4.45 41.25; 1.86 -0.40 41.10; 0.46 -0.11 40.06; 1.90 4.67 39.52; 0.46 4.76 38.60; 0.46 0.14 38.34; 1.90 1.02 37.91; 0.46 3.38 37.56; 0.46 -1.42 37.61; 1.91 2.57 37.11; 0.46 5.96 35.90; 1.91 2.35 35.40; 1.92 5.15 35.42; 0.46 -0.06 35.18; 1.91 0.77 34.73; 1.91 3.75 34.38; 0.46 3.79 33.44; 1.91 0.95 33.01; 0.46 0.99 32.06; 0.46 3.96 31.71; 1.91 4.80 31.25; 0.46 -0.41 31.04; 0.46 2.37 31.03; 1.91 -1.22 30.54; 0.46 2.16 29.31; 1.91 6.17 28.83; 1.91 1.35 28.81; 0.46 3.74 28.61; 1.91 4.58 28.16; 1.91 -0.05 27.79; 0.46 -0.03 26.84; 1.91 4.77 26.44; 0.46 4.79 25.49; 0.46 0.16 25.11; 1.91 1.00 24.67; 0.46 3.39 24.48; 0.46 -1.44 24.44; 1.91 2.59 23.98; 0.46 5.95 22.72; 1.91 2.38 22.27; 1.91 5.14 22.21; 0.46 -0.05 22.05; 1.91 0.78 21.61; 1.91 3.73 21.19; 0.46 3.74 20.23; 1.91 1.00 19.90; 0.46 0.97 18.96; 0.47 3.73 18.48; 1.91 4.58 18.02; 0.45 -0.62 18.24; 0.49 2.18 17.77; 1.91 -1.33 17.61; 3.36 1.74 41.49; 4.78 5.88 42.02; 4.83 1.11 42.08; 3.36 3.42 41.47; 4.80 4.45 41.25; 4.87 -0.40 41.10; 3.36 0.21 40.19; 4.82 4.67 39.52; 3.36 4.74 38.61; 3.36 0.20 38.36; 4.82 1.02 37.91; 3.36 3.38 37.56; 3.36 -1.39 37.67; 4.82 2.57 37.11; 3.36 5.97 35.94; 4.81 2.35 35.40; 4.81 5.15 35.42; 3.36 -0.06 35.20; 4.81 0.77 34.73; 4.81 3.75 34.38; 3.36 3.78 33.43; 4.81 0.95 33.01; 3.36 0.99 32.06; 3.36 3.96 31.70; 4.81 4.80 31.25; 3.36 -0.41 31.04; 3.36 2.37 31.03; 4.81 -1.22 30.54; 3.36 2.16 29.31; 4.81 6.17 28.83; 4.81 1.35 28.81; 3.36 3.74 28.61; 4.81 4.58 28.16; 4.81 -0.05 27.79; 3.36 -0.02 26.84; 4.81 4.77 26.44; 3.36 4.79 25.49; 3.36 0.16 25.11; 4.81 1.00 24.67; 3.36 3.39 24.48; 3.36 -1.44 24.44; 4.81 2.59 23.98; 3.36 5.95 22.72; 4.81 2.38 22.27; 4.81 5.14 22.21; 3.36 -0.05 22.05; 4.81 0.79 21.61; 4.81 3.73 21.19; 3.36 3.74 20.23; 4.81 1.02 19.91; 3.37 0.97 18.96; 3.36 3.73 18.48; 4.81 4.57 18.01; 3.37 -0.62 18.24; 3.33 2.18 17.77; 4.81 -1.33 17.58; 2.92 0.41 6.00; 4.87 6.47 6.32; 4.45 0.72 7.90; 0.59 6.79 8.22; 4.68 6.74 9.91; 0.56 4.99 10.05; 0.41 6.84 11.92; 3.41 6.85 11.97; 0.43 4.91 13.89; 4.82 -0.74 13.92; 3.27 -0.75 15.80; 4.81 4.87 15.80; 1.47 6.10 6.00; 3.42 4.57 6.32; 3.00 6.42 7.90; 4.95 4.89 8.22; 3.22 4.84 9.89; 4.91 3.09 10.07; 4.79 4.92 11.89; 1.94 4.94 11.94; 4.80 2.97 13.82; 3.40 4.91 13.89; 1.91 4.80 15.80; 3.41 2.92 15.73; 0.02 4.20 6.00; 1.97 2.67 6.32; 1.55 4.52 7.90; 3.50 2.99 8.22; 1.77 2.93 9.88; 3.46 1.18 10.09; 3.31 3.01 11.87; 0.51 3.03 11.94; 3.24 1.12 13.99; 1.93 3.06 13.88; 0.41 2.91 15.73; 1.91 1.31 16.35; 4.37 2.31 6.00; 0.51 0.78 6.32; 0.10 2.62 7.90; 2.04 1.09 8.22; 0.31 1.04 9.93; 2.00 6.89 10.07; 1.88 1.12 11.94; 4.84 1.17 12.08; 1.89 6.78 13.86; 0.58 1.13 14.01; 4.80 1.04 15.74; 0.54 -0.75 15.81"}, "run_times": ["structure search with the learned potential PET-MAD and D3 (160 atoms): 395 s on 16 vCPUs (AMD EPYC).", "r²SCAN+rVV10 relaxation of the stack in our DFT code (160 atoms): 4,651 s on 32 vCPUs (AMD EPYC).", "r²SCAN+rVV10 gating of the stack with frozen ions in our DFT code, 2 runs (160 atoms): 1,605 to 1,785 s each on 60 vCPUs (Intel Xeon).", "r²SCAN+rVV10 dielectric response of the bulk crystal in our DFT code (14 atoms): 41 s on 16 vCPUs (AMD EPYC)."]}